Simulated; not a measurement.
{"formula": "Li2EuGeSeS3", "space_group": "Cm", "property": "effective masses", "method": {"name": "r²SCAN without spin–orbit coupling or phonons, as the bare bands' conductivity masses, averaged over each edge's carriers at 300 K", "program": "The DFT code and BoltzTraP2 26.3.1", "known_error": "We have no test on magnets or on bands as narrow as its holes', whose masses depend strongly on the functional, and whose real carriers often hop as small polarons."}, "notes": ["A carrier's mass is the harmonic mean over directions.", "The distance to the next band is the least at one k-point, among the states within 0.1 eV of the edge.", "Spin–orbit coupling on its heavy atoms can change the masses markedly.", "The moments are held in their order, which a real crystal may have lost at 300 K. Another order, even of nearly the same energy, can halve or double a heavy mass.", "Values are capped at 50 mₑ. A heavier mass is only rough, and the interpolation's noise can make it far too light.", "r²SCAN puts europium's filled 4f states too high, so the holes here may be theirs where a real crystal's aren't.", "The remaining notes are on the crystal's structure and ground state.", "r²SCAN can make the volume of a compound of divalent Eu 5% too small.", "r²SCAN puts europium's filled 4f states too high, so the real gap may be much wider than r²SCAN's.", "r²SCAN can choose the wrong magnetic order, or give one to a crystal that really has none."], "caution": "Some of these results are doubtful; see the notes after them.", "values": {"electron_mass_mₑ": 0.48, "electron_masses_by_direction_mₑ": {"at 7° from a": 0.41, "across that direction": 0.52}, "electron_density_of_states_mass_mₑ": 0.47, "effective_density_of_conduction_states_at_300_K_per_cm3": 8.2e+18, "distance_to_the_next_conduction_band_of_its_spin_eV": 1.16, "hole_mass_mₑ": "over 50", "hole_masses_by_direction_mₑ": {"at 9° from the normal to the ab plane": "over 50", "along b": "over 50", "at 9° from a": "over 50"}, "hole_density_of_states_mass_mₑ": 42, "effective_density_of_valence_states_at_300_K_per_cm3": 6.8e+21, "distance_to_the_next_valence_band_of_its_spin_eV": 0.0}, "structure": {"cell": {"a": 7.789, "b": 9.256, "c": 6.094, "beta": 129.03}, "sites": [["Li", "4b", 0, 0.2418, 0], ["Eu", "2a", 0.4911, 0, 0.5083], ["Ge", "2a", 0.9741, 0, 0.4863], ["Se", "2a", 0.3461, 0, 0.8979], ["S", "2a", 0.9471, 0, 0.1012], ["S", "4b", 0.3159, 0.303, 0.4947]], "relaxed_in": "r²SCAN", "starting_structure": "a calculated one from the Open Quantum Materials Database"}, "ground_state": {"method": "r²SCAN", "program": "dft", "energy_above_hull_meV_per_atom": 4, "magnetic_order": "antiferromagnetic", "kind_of_order_is_decided_in_this_method": false}, "notes_on_the_results": {"notes": ["Holes: 140 mₑ at 9° from the normal to the ab plane, 160 along b and 200 at 9° from a, with a harmonic mean of 160. Their density-of-states mass, with all bands and valleys, is 41.9 mₑ. At the edge's own wavevector, the next band of its spin lies 0.04 eV lower. Among the states within 0.1 eV of the edge, that vertical distance falls to zero.", "The gap of these bands, 0.32 eV, is well under HSE06's, 2.07, so their edges may be other states than the real ones, or have other shapes.", "The magnetic cell is twice as large as the crystal's primitive cell. That folds the bands, so the next band can be the same one, brought from another wavevector.", "The remaining notes are on the crystal's structure and ground state.", "The magnetic order is undecided, since the lowest states are too close to rank with confidence."]}, "run_times": {"this_property": ["r²SCAN single point with band energies, 6 runs (16 atoms, 108 k-points, spin-polarised): from 21 s (bands at 48 k-points) to 1.8 min (bands at 320 k-points) on 16 vCPUs (AMD EPYC), summing to 4.9 min.", "BoltzTraP2, band interpolation and Boltzmann transport (16 atoms, 16 bands, 303 irreducible k-points): 16 s on 4 vCPUs (AMD EPYC).", "Together these used 79 vCPU-minutes."]}}